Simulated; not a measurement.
{"formula": "Y3Pd2Zn9", "space_group": "Immm", "property": "relaxed structure and formation energy", "method": {"name": "r²SCAN", "program": "dft", "known_error": "On alloys and other crystals with few anions or none in our tests, it missed measured formation enthalpies by 0.05 eV per atom and volumes by 1.5% on average. Its competing phases and elements may have used any of our builds. Put on one zero, their energies agreed within 0.13 meV per atom in nine of ten, but about one magnetic run in fifty ended in another state."}, "notes": ["A learned potential took the relaxation's first steps, and DFT finished it. No distortion of lower symmetry was looked for, except any that an order of spins or orbitals brings, so the crystal may be unstable against one.", "The hull is built from a list of measured and predicted phases of these elements, in the same method. Most of those were relaxed by a learned potential and then loosely by DFT, which in a few left the potential's cell as it was.", "In our tests the cohesive energies of 22 transition metals missed by 0.4 eV per atom on average, and a compound carries its elements' errors in proportion.", "The states at the Fermi level are averaged over about 0.1 eV.", "A label such as Y1 counts that element's sites, in the structure's order.", "The formation energy is relative to hcp Y (ferromagnetic in r²SCAN, unlike the real metal; the moments lower that metal by about 40 meV per Y atom), fcc Pd (ferromagnetic in r²SCAN, unlike the real metal; the moments lower that metal by about 10 meV per Pd atom) and hcp Zn.", "Our list of phases has no other structure of this formula, so none was compared."], "structure": {"cell": {"a": 4.284, "b": 8.79, "c": 12.952}, "sites": [["Y", "2a", 0, 0, 0], ["Y", "4i", 0, 0, 0.3034], ["Pd", "4h", 0, 0.1945, 0.5], ["Zn", "2d", 0.5, 0, 0.5], ["Zn", "8l", 0, 0.2811, 0.1305], ["Zn", "8l", 0, 0.3582, 0.3331]], "relaxed_in": "r²SCAN", "before_relaxation": {"source": "a calculated one from the Alexandria database", "space_group": "Immm", "cell": {"a": 4.316, "b": 8.916, "c": 13.058}, "sites": [["Y", "2a", 0, 0, 0], ["Y", "4i", 0, 0, 0.3039], ["Pd", "4h", 0, 0.1941, 0.5], ["Zn", "2d", 0.5, 0, 0.5], ["Zn", "8l", 0, 0.2808, 0.1305], ["Zn", "8l", 0, 0.3591, 0.3329]]}}, "values": {"formation_energy_eV_per_atom": -0.507, "energy_above_hull_meV_per_atom": 12, "cohesive_energy_eV_per_atom": 2.92, "band_gap_eV": 0.0, "states_at_fermi_level_per_eV_per_atom": 0.49, "unenhanced_sommerfeld_coefficient_mJ_per_K2_per_mol_of_atoms": 1.16, "density_g_per_cm3": 7.27, "volume_Å3_per_atom": 17.42, "magnetic_order": "none", "dimensions_of_bonding": 3, "is_polar": false, "nearest_neighbours_Å": {"Zn–Zn": 2.49, "Pd–Zn": 2.6, "Y–Zn": 2.99}, "neighbours": {"Y1": "12 Zn (4 at 2.99 and 8 at 3.29 Å) and 4 Pd at 3.44 Å", "Y2": "14 Zn at 3.00 to 3.33 Å and 2 Pd at 3.07 Å", "Pd": "8 Zn (2 at 2.60 and 6 at 2.74 Å), 4 Y (2 at 3.07 and 2 at 3.44 Å) and 1 Pd at 3.42 Å", "Zn1": "4 Zn at 2.56 Å, 4 Pd at 2.74 Å and 4 Y at 3.33 Å", "Zn2": "4 Zn (2 at 2.51, 1 at 2.56 and 1 at 2.71 Å), 2 Pd at 2.74 Å and 4 Y (1 at 2.99, 2 at 3.00 and 1 at 3.33 Å)", "Zn3": "4 Zn (1 at 2.49, 2 at 2.51 and 1 at 2.71 Å), 1 Pd at 2.60 Å and 5 Y (2 at 3.04, 1 at 3.17 and 2 at 3.29 Å)"}, "shortest_distances_of_other_pairs_Å": {"Y–Y": 3.93}, "lowest_mixture_of_other_formulas": [{"formula": "YZn3", "space_group": "Pnma", "share_of_atoms": 0.571, "formation_energy_eV_per_atom": -0.407, "structure_is_from": "the Materials Project"}, {"formula": "YPd2Zn3", "space_group": "P6/mmm", "share_of_atoms": 0.429, "formation_energy_eV_per_atom": -0.668, "structure_is_by_analogy": true}], "energy_above_that_mixture_meV_per_atom": 12}, "notes_on_the_results": {"notes": ["The relaxed crystal is itself among the listed phases, one from Alexandria.", "No lower state came from starting with parallel or opposed spins."]}, "run_times": {"relaxation_and_ground_state": ["The learned potential PET-MAD, first guess at the structure, which DFT may not use (14 atoms): 10 s on 4 vCPUs (Intel Xeon).", "r²SCAN single point, 9 runs (14 atoms): from 14 s (135 k-points, light settings) to 43 s (135 k-points, spin-polarised, light settings) on 4 vCPUs (AMD EPYC), summing to 3.8 min.", "r²SCAN single point, 4 runs: from 11 s (14 atoms, 400 k-points) to 39 s (28 atoms, 96 k-points, spin-polarised, light settings) on 16 vCPUs, summing to 1.7 min.", "r²SCAN relaxation, 2 runs (14 atoms): 13 s (144 k-points, 5 steps) and 19 s (400 k-points, 4 steps) on 16 vCPUs (AMD EPYC).", "r²SCAN single point with band energies (14 atoms, 189 k-points, bands at 161 k-points): 15 s on 16 vCPUs (Intel Xeon).", "Together these used 55 vCPU-minutes."]}}